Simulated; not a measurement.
{"series": "Ions by the loss of Br from RuBr(CO)ₙ, in the gas", "what_changes": "the number of CO ligands, n", "about": "These values are gathered from the members' own records, and the series may have further members that aren't given here. A pair of members is compared in the methods that have both. The methods disagree on it if two put it in opposite orders, each by more than any stated margin, and it's otherwise too close to tell if one is within that margin. Signs are counted likewise. A percentage is null where the mean size is within the margin. Agreement between methods doesn't show that they're right.", "quantities": [{"quantity": "the threshold at 0 K of dissociative attachment, with the electron on what is lost, in eV", "methods_and_checks": ["A threshold is the least energy that an electron has to bring for the parts at rest, with no barrier or resonance calculated, and a negative one means that the step gives out energy. Single points in PySCF, in a triple-zeta basis with diffuse functions (quadruple zeta for CCSD(T)), on ωB97X-D3(BJ) structures, with a shared spin–orbit shift and, unless the value is vertical, zero-point energy. A member may never have been made. Each ion has the lowest form that any start reached. Other isomers weren't searched for, and may lie lower. Thresholds of attachment aren't checked against measurements."], "members": [{"member": "e⁻ + RuBr → Ru + Br⁻", "note": "The spin–orbit shift, which is only rough for a transition metal's ions, is 0.17 eV for this value. One determinant may give only part of the spin–orbit lowering of the free Ru, so thresholds that produce it may be too high.", "ωB97M-V": 0.16, "PBE0-D3(BJ)": -0.02, "r²SCAN-D4": -0.02, "B2GP-PLYP-D3(BJ)": 0.0, "CCSD(T)": -0.08}, {"member": "e⁻ + RuBr(CO)2 → Ru(CO)2 + Br⁻", "ωB97M-V": 0.19, "PBE0-D3(BJ)": 0.25, "r²SCAN-D4": 0.27, "B2GP-PLYP-D3(BJ)": 0.0, "CCSD(T)": 0.04}, {"member": "e⁻ + RuBr(CO)3 → Ru(CO)3 + Br⁻", "ωB97M-V": -0.12, "PBE0-D3(BJ)": -0.2, "r²SCAN-D4": -0.3, "B2GP-PLYP-D3(BJ)": -0.43, "CCSD(T)": -0.31}, {"member": "e⁻ + RuBr(CO)4 → Ru(CO)4 + Br⁻", "ωB97M-V": -0.81, "PBE0-D3(BJ)": -0.84, "r²SCAN-D4": -0.86, "B2GP-PLYP-D3(BJ)": -1.02}], "agreement": {"margin": 0.05, "all methods": {"on_each_member's_sign": {"agree": 2, "disagree": 1, "too_close_to_tell": 1}, "on_each_pair's_order": {"agree": 5, "disagree": 0, "too_close_to_tell": 1}}, "PBE0-D3(BJ) against ωB97M-V": {"on_each_member's_sign": {"agree": 3, "disagree": 0, "too_close_to_tell": 1}, "on_each_pair's_order": {"agree": 5, "disagree": 0, "too_close_to_tell": 1}, "mean_difference": -0.0575, "mean_absolute_difference_as_percent_of_the_mean_size": 27.3, "mean_absolute_difference_in_changes_between_members_as_percent_of_their_mean_size": 23.5}, "r²SCAN-D4 against ωB97M-V": {"on_each_member's_sign": {"agree": 3, "disagree": 0, "too_close_to_tell": 1}, "on_each_pair's_order": {"agree": 5, "disagree": 0, "too_close_to_tell": 1}, "mean_difference": -0.0825, "mean_absolute_difference_as_percent_of_the_mean_size": 38.3, "mean_absolute_difference_in_changes_between_members_as_percent_of_their_mean_size": 27.7}, "B2GP-PLYP-D3(BJ) against ωB97M-V": {"on_each_member's_sign": {"agree": 2, "disagree": 0, "too_close_to_tell": 2}, "on_each_pair's_order": {"agree": 5, "disagree": 0, "too_close_to_tell": 1}, "mean_difference": -0.217, "mean_absolute_difference_as_percent_of_the_mean_size": 68.0, "mean_absolute_difference_in_changes_between_members_as_percent_of_their_mean_size": 14.3}, "CCSD(T) against ωB97M-V": {"on_each_member's_sign": {"agree": 1, "disagree": 1, "too_close_to_tell": 1}, "on_each_pair's_order": {"agree": 2, "disagree": 0, "too_close_to_tell": 1}, "mean_difference": -0.193, "mean_absolute_difference_as_percent_of_the_mean_size": 123.4, "mean_absolute_difference_in_changes_between_members_as_percent_of_their_mean_size": 29.0}}}, {"quantity": "the threshold at 0 K of dissociative ionisation, in eV", "methods_and_checks": ["A threshold is the least energy that an electron has to bring for the parts at rest, with no barrier or resonance calculated, and a negative one means that the step gives out energy. Single points in PySCF, in a triple-zeta basis with diffuse functions (quadruple zeta for CCSD(T)), on ωB97X-D3(BJ) structures, with a shared spin–orbit shift and, unless the value is vertical, zero-point energy. A member may never have been made. Each ion has the lowest form that any start reached. Other isomers weren't searched for, and may lie lower. The check that follows covers only the members that are marked as within it. On 16 measured thresholds of dissociative ionisation (of halomethanes, three hydrides and three carbonyls), ωB97M-V is off by a mean of 0.25 eV (2.1%), which passes the limit of 3% that was set beforehand, as do its trends."], "members": [{"member": "e⁻ + RuBr → Ru⁺ + Br + 2 e⁻", "note": "The spin–orbit shift, which is only rough for a transition metal's ions, is 0.13 eV for this value. One determinant may give only part of the spin–orbit lowering of the free Ru⁺, so thresholds that produce it may be too high.", "ωB97M-V": 10.27, "PBE0-D3(BJ)": 10.56, "r²SCAN-D4": 10.82, "B2GP-PLYP-D3(BJ)": 10.39, "CCSD(T)": 10.39}, {"member": "e⁻ + RuBr(CO)2 → Ru(CO)2⁺ + Br + 2 e⁻", "ωB97M-V": 10.63, "PBE0-D3(BJ)": 10.96, "r²SCAN-D4": 11.19, "B2GP-PLYP-D3(BJ)": 11.06, "CCSD(T)": 10.94}, {"member": "e⁻ + RuBr(CO)3 → Ru(CO)3⁺ + Br + 2 e⁻", "ωB97M-V": 10.27, "PBE0-D3(BJ)": 10.53, "r²SCAN-D4": 10.72, "B2GP-PLYP-D3(BJ)": 10.6, "CCSD(T)": 10.49}, {"member": "e⁻ + RuBr(CO)4 → Ru(CO)4⁺ + Br + 2 e⁻", "note": "ωB97M-V lies 0.34 eV outside the other functionals' range for this value, so the main value is unsure. In smaller compounds of transition metals where it did so, CCSD(T) usually lay towards the others.", "ωB97M-V": 9.56, "PBE0-D3(BJ)": 9.9, "r²SCAN-D4": 10.18, "B2GP-PLYP-D3(BJ)": 10.0}], "agreement": {"margin": 0.05, "all methods": {"on_each_member's_sign": {"agree": 4, "disagree": 0}, "on_each_pair's_order": {"agree": 5, "disagree": 1}}, "PBE0-D3(BJ) against ωB97M-V": {"on_each_member's_sign": {"agree": 4, "disagree": 0}, "on_each_pair's_order": {"agree": 5, "disagree": 0, "too_close_to_tell": 1}, "mean_difference": 0.305, "mean_absolute_difference_as_percent_of_the_mean_size": 3.0, "mean_absolute_difference_in_changes_between_members_as_percent_of_their_mean_size": 8.7}, "r²SCAN-D4 against ωB97M-V": {"on_each_member's_sign": {"agree": 4, "disagree": 0}, "on_each_pair's_order": {"agree": 5, "disagree": 0, "too_close_to_tell": 1}, "mean_difference": 0.545, "mean_absolute_difference_as_percent_of_the_mean_size": 5.4, "mean_absolute_difference_in_changes_between_members_as_percent_of_their_mean_size": 16.2}, "B2GP-PLYP-D3(BJ) against ωB97M-V": {"on_each_member's_sign": {"agree": 4, "disagree": 0}, "on_each_pair's_order": {"agree": 5, "disagree": 0, "too_close_to_tell": 1}, "mean_difference": 0.33, "mean_absolute_difference_as_percent_of_the_mean_size": 3.2, "mean_absolute_difference_in_changes_between_members_as_percent_of_their_mean_size": 33.0}, "CCSD(T) against ωB97M-V": {"on_each_member's_sign": {"agree": 3, "disagree": 0}, "on_each_pair's_order": {"agree": 2, "disagree": 0, "too_close_to_tell": 1}, "mean_difference": 0.217, "mean_absolute_difference_as_percent_of_the_mean_size": 2.1, "mean_absolute_difference_in_changes_between_members_as_percent_of_their_mean_size": 52.8}}}, {"quantity": "the threshold at 0 K of dissociative attachment, with the electron on what remains, in eV", "methods_and_checks": ["A threshold is the least energy that an electron has to bring for the parts at rest, with no barrier or resonance calculated, and a negative one means that the step gives out energy. Single points in PySCF, in a triple-zeta basis with diffuse functions (quadruple zeta for CCSD(T)), on ωB97X-D3(BJ) structures, with a shared spin–orbit shift and, unless the value is vertical, zero-point energy. A member may never have been made. Each ion has the lowest form that any start reached. Other isomers weren't searched for, and may lie lower. Thresholds of attachment aren't checked against measurements."], "members": [{"member": "e⁻ + RuBr → Ru⁻ + Br", "note": "One determinant may give only part of the spin–orbit lowering of the free Ru⁻, so thresholds that produce it may be too high.", "ωB97M-V": 2.45, "PBE0-D3(BJ)": 2.47, "r²SCAN-D4": 2.47, "B2GP-PLYP-D3(BJ)": 2.38, "CCSD(T)": 2.15}, {"member": "e⁻ + RuBr(CO)2 → Ru(CO)2⁻ + Br", "ωB97M-V": 2.25, "PBE0-D3(BJ)": 2.14, "r²SCAN-D4": 2.09, "B2GP-PLYP-D3(BJ)": 1.86, "CCSD(T)": 1.98}, {"member": "e⁻ + RuBr(CO)3 → Ru(CO)3⁻ + Br", "note": "ωB97M-V is 0.37 eV from CCSD(T) for this value, so the main value is unsure.", "ωB97M-V": 1.53, "PBE0-D3(BJ)": 1.25, "r²SCAN-D4": 1.03, "B2GP-PLYP-D3(BJ)": 0.81, "CCSD(T)": 1.16}, {"member": "e⁻ + RuBr(CO)4 → Ru(CO)4⁻ + Br", "ωB97M-V": 0.72, "PBE0-D3(BJ)": 0.5, "r²SCAN-D4": 0.35, "B2GP-PLYP-D3(BJ)": 0.25}], "agreement": {"margin": 0.05, "all methods": {"on_each_member's_sign": {"agree": 4, "disagree": 0}, "on_each_pair's_order": {"agree": 6, "disagree": 0}}, "PBE0-D3(BJ) against ωB97M-V": {"on_each_member's_sign": {"agree": 4, "disagree": 0}, "on_each_pair's_order": {"agree": 6, "disagree": 0}, "mean_difference": -0.147, "mean_absolute_difference_as_percent_of_the_mean_size": 9.1, "mean_absolute_difference_in_changes_between_members_as_percent_of_their_mean_size": 17.1}, "r²SCAN-D4 against ωB97M-V": {"on_each_member's_sign": {"agree": 4, "disagree": 0}, "on_each_pair's_order": {"agree": 6, "disagree": 0}, "mean_difference": -0.253, "mean_absolute_difference_as_percent_of_the_mean_size": 15.1, "mean_absolute_difference_in_changes_between_members_as_percent_of_their_mean_size": 29.9}, "B2GP-PLYP-D3(BJ) against ωB97M-V": {"on_each_member's_sign": {"agree": 4, "disagree": 0}, "on_each_pair's_order": {"agree": 6, "disagree": 0}, "mean_difference": -0.413, "mean_absolute_difference_as_percent_of_the_mean_size": 23.7, "mean_absolute_difference_in_changes_between_members_as_percent_of_their_mean_size": 34.3}, "CCSD(T) against ωB97M-V": {"on_each_member's_sign": {"agree": 3, "disagree": 0}, "on_each_pair's_order": {"agree": 3, "disagree": 0}, "mean_difference": -0.313, "mean_absolute_difference_as_percent_of_the_mean_size": 15.1, "mean_absolute_difference_in_changes_between_members_as_percent_of_their_mean_size": 10.9}}}]}